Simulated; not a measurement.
{"formula": "Ca2Ru2Al", "space_group": "Immm", "property": "electric field gradients and quadrupole couplings", "method": {"name": "r²SCAN", "program": "dft", "known_error": "In our tests on 74 crystals, 83 quadrupole couplings of various elements lay typically 10% from the measured ones, and within 25% four times in five, though small ones can be far off."}, "notes": ["The gradients are for atoms at rest. Vzz is the tensor's principal value of largest size. A coupling is the size of eQVzz/h, for the isotope's tabulated quadrupole moment Q (Stone, IAEA, INDC(NDS)-0833, 2021)."], "caution": "Some of these results are doubtful; see the notes after them.", "values": {"sites": {"Ca": {"Vzz_1e21_V_per_m2": -3.54, "asymmetry": 0.46, "isotope": "43Ca", "quadrupole_coupling_size_MHz": 3.49, "highest_NQR_line_MHz": 0.731}, "Ru": {"Vzz_1e21_V_per_m2": 9.83, "asymmetry": 0.27, "isotope": "101Ru", "quadrupole_coupling_size_MHz": 109, "highest_NQR_line_MHz": 32.4}, "Al": {"Vzz_1e21_V_per_m2": 4.14, "asymmetry": 0.59, "Vzz_axis": "along c", "isotope": "27Al", "quadrupole_coupling_size_MHz": 14.7, "highest_NQR_line_MHz": 4.15}}}, "structure": {"cell": {"a": 4.305, "b": 5.116, "c": 9.482}, "sites": [["Ca", "4i", 0, 0, 0.3009], ["Ru", "4g", 0, 0.2664, 0], ["Al", "2b", 0, 0.5, 0.5]], "relaxed_in": "r²SCAN", "starting_structure": "a calculated one from the Alexandria database"}, "ground_state": {"method": "r²SCAN", "program": "dft", "energy_above_hull_meV_per_atom": 89, "magnetic_order": "none"}, "notes_on_the_results": {"notes": ["By Löwdin's projections, Al's p orbital along the axis of Vzz holds 0.73 electrons, and the two across it 0.81 each on average. These counts move charge from anions to cations, so they compare only between sites with like neighbours, and to about 0.03 electron. In our tests an imbalance of under 0.2 electron followed the gradient poorly.", "At Ca and Ru, a coarser mesh of k-points may change the gradient by up to a quarter, or by 0.04 × 10²¹ V/m² where it is small."]}, "run_times": {"this_property": ["r²SCAN single point with electric field gradients (5 atoms, 4,000 k-points): 14 s on 16 vCPUs (AMD EPYC).", "r²SCAN single point with electric field gradients (5 atoms, 2,000 k-points): 26 s on 4 vCPUs (Intel Xeon).", "r²SCAN single point (5 atoms, 864 k-points): 25 s on 4 vCPUs (Intel Xeon).", "Together these used 7.1 vCPU-minutes."]}}